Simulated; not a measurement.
{"title": "Selective deposition: HfCl₄ [hafnium tetrachloride] on a layer of the inhibitor pyridine on bare TiN(100)", "layer": {"each_molecule_binds_by": "pyridine → C₅H₄N* + ½ H₂", "molecules_in_the_full_cell": 8, "molecules_per_nm2": 4.5, "note": "The layer is taken as given here, whether or not it would form and last at a process's temperature."}, "notation": "A star marks what is bound to the surface, and an inhibitor's group is written as its formula in square brackets.", "series": [{"series": "Selective deposition: HfCl₄ [hafnium tetrachloride] on a layer of pyridine on each surface", "what_changes": "the surface"}, {"series": "Selective deposition: each precursor on a layer of pyridine on bare TiN(100)", "what_changes": "the precursor"}, {"series": "Selective deposition: HfCl₄ [hafnium tetrachloride] on a layer of each inhibitor on bare TiN(100)", "what_changes": "the inhibitor"}], "method": {"slab": "The slab was cut from the bulk crystal, with 4 atomic layers. The lowest 2 are held at the bulk's places. Its pattern was then repeated in a wider cell. Learned potentials proposed the layer's packing. For this record DFT relaxed all but the 80 held atoms of the slab's 240 (Ti₈₀C₄₀H₃₂N₈₈), in a periodic cell of 13.36 by 13.36 Å at 90° (1.78 nm²) that is 30 Å high. Those atoms and that height are the full layer's.", "dft": "Plane-wave PAW DFT, with a cutoff of 510 eV (around which the plane waves fade out), a 2×2 mesh of k-points shifted from Γ by 0.5 and 0.5 of a step, Gaussian smearing of 0.2 eV and a dipole correction. Each gas is one molecule in a box, at the same cutoff. Structures were converged on r²SCAN+rVV10's own forces, to 0.05 eV/Å, or at worst 0.1, unless a doubt says otherwise, by our optimiser, in which a learned potential only chooses the next point. Each energy is then a single point with a search for lower electronic states, magnetic ones included. The values in optB88-vdW and rev-vdW-DF2 are such single points on r²SCAN+rVV10's structures, and not those methods' own minima or saddles.", "search": "The structures were proposed by the potential PET-MAD (PET-MAD-S 1.6, learned from r²SCAN without spin), with D3(BJ) added. For binding, the whole precursor was dropped on the layer from up to 22 starts, and the lowest were briefly annealed with the layer. A reaction's own start counts as bound too, unless the potential's way in to it has a hump that would hinder it. A lower start behind such a hump is noted, or listed as a reaction if it binds by over 1.8 eV. Each search's energies count from the lowest, in DFT, of a few forms of the layer alone, among them any lower one that it had itself made. These reactions were searched, unless a note says otherwise: the sort that is fastest on the clean face and up to two others, at the roomiest places that the layer leaves, and the likeliest of a few sorts of attack on the inhibitor. For each, the precursor was lowered into the layer from up to 22 starts, held with its bonds half made, and annealed. The lowest structures were climbed to saddles, or scanned along those bonds. Where the top was low, the precursor was also drawn back out by stages, to look for a higher point on its way in. DFT then converged the best path's top and its products, but didn't follow the path between them. A saddle has a negative curvature in DFT along the reacting bonds, and may have soft unstable motions besides. Where none was reached, the top is a structure that springs held, without the springs' energy, which can lie above or below the true saddle. Where the way in has a top too, the values are for the one whose free energy at 500 K is estimated to be higher, and each rate takes whichever is higher by its own method and temperature. A second learned potential also annealed some of the best structures, and its structure is used where DFT found that clearly lower. A lower pose or path, or another reaction altogether, may exist.", "states": "All of these are r²SCAN+rVV10's, unless a key names another method. An atom's number is its place in the cell, and a bonded neighbour is any atom within about 1.3 times the sum of the covalent radii, which at a saddle can be a mere contact. Energies count from the surface before the step, with any arriving gas far away. The dipole is the whole cell's, and is positive where its positive end is on top. The room above a site is the mean distance to the inhibitors' nearest heavy atom from points 1.5, 3 and 4.5 Å above it, each counted up to 6 Å. Positions are those of the precursor and the atoms that hold it, with the vacuum along +z.", "rates": "Rates are by transition-state theory, from each named method's energies on r²SCAN+rVV10's structures, with a value for each temperature. The spread is the range of the methods' logarithms. rev-vdW-DF2 and optB88-vdW are close kin, so their agreement shows little. Gases are ideal, with their translation, rigid rotation, symmetry number and spin. Vibrations from the clean face are r²SCAN+rVV10's harmonic ones for the same sort of state without the inhibitor, so they leave out any entropy that crowding takes. Estimated vibrations come from a rule of ours, which turns a gas's rigid motions into soft vibrations and is fitted to calculated ones, so their prefactors are only typical ones. On 919 calculated states, most of them outside that fit, it misses the free energy's thermal part by 12% on average (about 13-fold in a rate at 280 °C), and by far more with bulky ligands, so it's shifted to match a like calculated state where there is one. Every site is taken to cover 0.2 nm², to match the calculated one, to ignore its neighbours and to trap each molecule that strikes it while it's empty. Desorption follows from that by detailed balance. “At once” marks a constant over kT/h, about 10¹³ s⁻¹, where this theory fails and no spread is given. A reaction's rate is how fast an unreacted site is converted for good, if that were its only reaction. A product can fall back until its by-product leaves, or until a further step uses it up, which is assumed to take a second. Only the time that a site spends unreacted is counted, so a rate can exceed that step's. The rate includes the wait for a molecule, so it can't exceed the collisions, and methods that all reach that limit may still differ on the barrier. Tunnelling, other conformers and a weakly bound molecule's free gliding are left out, so the spread isn't the whole error. These are single steps on an ideal face, and not rates of growth."}, "known_errors": ["This method's transition states missed our check against measurements: r²SCAN+rVV10 put 18 of 19, mostly of small molecules on silicon and metals, lower against the gas than experiments do, and was off by 0.38 eV on average (76% of their mean size, or 3.7 decades in a rate at 250 °C), and rev-vdW-DF2 by 0.30 eV (59%). A second check judged r²SCAN+rVV10's mean errors by pass marks that we fixed beforehand. Its measurements are mostly of small molecules, and its desorptions mostly of weakly bound ones, near 200 K. The 55 free-energy barriers to desorption from metals were 22% off, mostly too high, which passes, but is no better than guessing one value for all (rev-vdW-DF2 was 30% off, mostly too low, and misses). Without Au and Ag r²SCAN+rVV10's error is 32%, which would miss. The 31 on bare oxides and graphite were 18% off, which passes (rev-vdW-DF2 was 29% off, and misses). The 20 prefactors of desorption were 1.5 decades off, mostly too high, which only just passes, but is no better than guessing one value for all. The 16 free-energy barriers to a first reaction on metals were 26% off, mostly too low, which misses (rev-vdW-DF2 was 26% off, mostly too low, and misses). The 14 free-energy barriers to a layer's decomposition on metals were 51% off, mostly too high, which misses, and is no better than guessing one value for all (rev-vdW-DF2 was 50% off, and misses). The worst was four times too high, in a perfect layer that left its fragments no free site, and 3 more layers gave no value. The 10 chances that a precursor reacts at a collision were 4.2 decades off, too high in 8, which misses, and is no better than guessing one value for all (rev-vdW-DF2 was 4.0 decades off, too high in 8, and misses). About half of those references are our estimates from the dose that saturates a face, whereas the calculation is for its best site. The 12 chances that H₂ or CH₄ reacts at a collision with a metal were 1.6 decades off, too high in 12, which passes (rev-vdW-DF2 was 1.0 decades off, too high in 10, and passes). The 43 full layers' densities were 27% off, which misses. On metals the outcome was right for 42 of 43 molecules that react on heating, and 18 of 27 that leave whole, which misses. Another 5 of its slowest cases hadn't ended. No rate was checked for a precursor of Mo, Ru or Hf, on a native oxide, or for any precursor on a layer.", "The layer is one packing in a small periodic cell, on an ideal slab, and a missing molecule repeats in every cell. A real layer has a range of gaps, and boundaries and dirt, and can spread aside to make room. A co-reactant can also change it, as by hydrolysing a silane's remaining ligands. So these numbers don't say whether a real film grows. No barrier in a layer has been checked against a measurement.", "Forty cases on layers were searched again, from another seed and with twice the effort. In r²SCAN+rVV10, 76 bound states moved by 0.06 eV on average (5% of the binding), and three were lower by 0.2 to 0.9 eV. 126 reactions' tops moved by 0.15 eV (13% of their mean distance from the gas's level): 12 were lower by 0.2 to 1.3 eV, and 14 higher by 0.2 to 1.0. So the fastest rate at 250 °C moved over a hundredfold on 17 of 75 faces. Both searches share their potentials and their rules for sites, and can miss the same path.", "Outside the rates, energies are electronic ones, extrapolated to no smearing, with no zero-point, thermal or entropy terms and no spin–orbit coupling. They hold for this slab and coverage, and the slab's size wasn't varied for this case.", "These are calculated steps on ideal slabs, and no forecast of whether or where a film grows, even where the methods agree. A rule that we built on such steps called 22 of 50 published cases of selective deposition rightly (44%), where always saying “no selectivity” gets 25."], "on_the_full_layer": {"the_layer_alone": {"room_above_the_roomiest_site_Å": 2.9, "work_function_eV": 2.48, "dipole_e_Å": 0.0}, "binding": {"value": {"quantity": "adsorption energy of the whole precursor, which is negative where it binds", "eV": {"r²SCAN+rVV10": -0.4, "optB88-vdW": -0.52, "rev-vdW-DF2": -0.33}, "agreement": "The slab's 3 methods with dispersion agree on the sign, and span 0.19 eV, or 48% of r²SCAN+rVV10's value."}, "held_by": "no bond or hydrogen bond, going by distances", "shortest_distances_Å": {"its Hf to an inhibitor's H": 2.91}, "height_of_its_Hf_above_the_undisturbed_layer's_highest_heavy_atom_Å": 2.8, "bader_charge_of_the_bound_molecule_e": -0.1}, "reactions": [{"sort": "scission of its Hf–Cl bond", "equation": "HfCl₄ → HfCl₃* + Cl*"}, {"sort": "an attack at the N that anchors the inhibitor, with a ligand going to the face's Ti", "equation": "[C₅H₄N]* + HfCl₄ → Cl* + [C₅H₄N]HfCl₃*", "outcome": "Its products didn't keep their bonds as DFT relaxed them."}], "rates": {"celsius": [150, 250, 350], "gas_pressure_Pa": 10, "log10_collisions_with_a_site_per_second": [4.2, 4.1, 4.1], "the_whole_molecule": {"vibrations": "estimated", "entropy_of_adsorption_J_per_mol_K_at_250_C_and_1_bar": -164, "desorption": {"log10_rate_constant_per_second": {"r²SCAN+rVV10": ["at once", "at once", "at once"], "rev-vdW-DF2": ["at once", "at once", "at once"], "optB88-vdW": [11.6, 12.6, "at once"]}}, "log10_share_of_sites_taken_if_it_did_not_react": {"r²SCAN+rVV10": [-8.9, -9.6, -10.1], "rev-vdW-DF2": [-9.7, -10.3, -10.6], "optB88-vdW": [-7.5, -8.5, -9.1], "spread": [2.2, 1.8, 1.5]}}, "reactions": [{"equation": "HfCl₄ → HfCl₃* + Cl*"}]}}, "on_the_layer_with_one_molecule_missing": {"the_layer_alone": {"room_above_the_roomiest_site_Å": 3.1, "work_function_eV": 2.52, "dipole_e_Å": -0.02}, "binding": {"value": {"quantity": "adsorption energy of the whole precursor, which is negative where it binds", "eV": {"r²SCAN+rVV10": -1.2, "optB88-vdW": -0.99, "rev-vdW-DF2": -0.74}, "agreement": "The slab's 3 methods with dispersion agree on the sign, and span 0.46 eV, or 38% of r²SCAN+rVV10's value."}, "held_by": "bonding of its Hf to an inhibitor's C and bonding of its Cl to the face's Ti", "shortest_distances_Å": {"its Cl to the face's Ti": 2.53, "its Hf to an inhibitor's C": 2.28}, "height_of_its_Hf_above_the_undisturbed_layer's_highest_heavy_atom_Å": -0.4, "bader_charge_of_the_bound_molecule_e": -0.4}, "reactions": [{"sort": "scission of its Hf–Cl bond", "equation": "HfCl₄ → HfCl₃* + Cl*", "outcome": "DFT converged a saddle. On the way in between the inhibitors, the potential found no hump that lay above both its own top of the reaction and a level 1.1 eV under the gas.", "doubts": ["Some of these results are doubtful; see the notes after them."], "values": [{"quantity": "energy of the saddle, from the layer and the gas apart", "eV": {"r²SCAN+rVV10": -0.27, "optB88-vdW": -0.18, "rev-vdW-DF2": 0.08}, "agreement": "The slab's 3 methods with dispersion disagree on the sign, and span 0.35 eV, or 130% of r²SCAN+rVV10's value."}, {"quantity": "barrier, from the bound precursor to the saddle", "eV": {"r²SCAN+rVV10": 0.93, "optB88-vdW": 0.81, "rev-vdW-DF2": 0.82}, "agreement": "The slab's 3 methods with dispersion span 0.12 eV, or 13% of r²SCAN+rVV10's value."}, {"quantity": "that top less the same reaction's on the clean face, each from its own reactants apart, in its own cell and at its own best site, which needn't be the same one", "eV": {"r²SCAN+rVV10": 1.78, "optB88-vdW": 1.66, "rev-vdW-DF2": 1.75}, "agreement": "The slab's 3 methods with dispersion agree on the sign, and span 0.12 eV, or 7% of r²SCAN+rVV10's value."}, {"quantity": "reaction energy with all the products on the surface, from the layer and the gas apart", "eV": {"r²SCAN+rVV10": -0.98, "optB88-vdW": -0.74, "rev-vdW-DF2": -0.55}, "agreement": "The slab's 3 methods with dispersion agree on the sign, and span 0.43 eV, or 44% of r²SCAN+rVV10's value."}], "states": [{"state": "the reaction's top", "energy_eV": -0.27, "lengths_Å": {"Hf231–Cl233": 3.52, "Hf231–N158": 3.19, "Cl233–Ti124": 2.38}, "height_of_its_Hf_above_the_undisturbed_layer's_highest_heavy_atom_Å": -1.6, "bonded_neighbours_Å": {"Ti124": "N157 2.09, N159 2.11, N160 2.12, N156 2.13, N104 2.18, Cl233 2.38", "N158": "Ti140 2.10, Ti123 2.10, Ti88 2.14, Ti137 2.16, Ti128 2.18", "Hf231": "C193 2.15, C192 2.53, Cl234 2.32, Cl235 2.38, Cl232 2.40, Ti128 3.31", "Cl233": "Ti124 2.38"}, "bader_charges_e": {"Ti124": 1.96, "N158": -1.77, "Hf231": 2.25, "Cl233": -0.68}, "work_function_eV": 2.97, "dipole_e_Å": -0.48}, {"state": "the products on the surface", "energy_eV": -0.98, "lengths_Å": {"Hf231–Cl233": 4.38, "Hf231–N158": 2.19, "Cl233–Ti124": 2.31}, "height_of_its_Hf_above_the_undisturbed_layer's_highest_heavy_atom_Å": -2.2, "bonded_neighbours_Å": {"Ti124": "N157 2.07, N160 2.11, N159 2.11, N156 2.15, N104 2.20, Cl233 2.31", "N158": "Ti123 2.17, Ti128 2.19, Ti140 2.19, Ti88 2.20, Ti137 2.26, Hf231 2.19", "Hf231": "N158 2.19, C193 2.30, C192 2.52, Cl234 2.35, Cl232 2.44, Cl235 2.50", "Cl233": "Ti124 2.31"}, "bader_charges_e": {"Ti124": 1.97, "N158": -1.89, "Hf231": 2.26, "Cl233": -0.64}, "work_function_eV": 3.05, "dipole_e_Å": -0.57}], "positions_Å": {"the reaction's top": "Ti88 -2.01 7.36 10.28; N104 1.33 10.69 10.27; Ti123 -1.35 9.37 12.30; Ti124 1.35 10.67 12.45; Ti128 0.05 6.66 12.26; Ti137 -4.05 8.05 12.39; Ti140 -2.65 5.38 12.31; N156 -0.67 11.34 12.27; N157 1.96 12.66 12.31; N158 -2.00 7.37 12.42; N159 0.67 8.67 12.33; N160 3.36 10.01 12.35; C192 1.38 6.63 16.30; C193 1.36 7.19 15.00; Hf231 -0.71 7.68 15.32; Cl232 -2.06 5.71 15.07; Cl233 1.37 10.49 14.83; Cl234 -1.71 9.71 14.79; Cl235 -1.15 8.03 17.63"}, "notes_on_the_results": {"doubts": ["Its saddle wasn't followed down to the reactants and the products.", "Bonds that the equation doesn't show have changed in the reaction's top (Ti128–C193 parted), and its energy includes that."]}}, {"sort": "an attack at the N that anchors the inhibitor, with a ligand going to the face's Ti", "equation": "[C₅H₄N]* + HfCl₄ → Cl* + [C₅H₄N]HfCl₃*", "outcome": "Its products didn't keep their bonds as DFT relaxed them."}], "rates": {"celsius": [150, 250, 350], "gas_pressure_Pa": 10, "log10_collisions_with_a_site_per_second": [4.2, 4.1, 4.1], "the_whole_molecule": {"vibrations": "estimated", "entropy_of_adsorption_J_per_mol_K_at_250_C_and_1_bar": -193, "desorption": {"log10_prefactor_per_second_at_250_C": 18.0, "arrhenius_activation_energy_eV_at_250_C": {"r²SCAN+rVV10": 1.13, "rev-vdW-DF2": 0.67, "optB88-vdW": 0.92}, "log10_rate_constant_per_second": {"r²SCAN+rVV10": [4.5, 7.1, 8.8], "rev-vdW-DF2": [10.0, 11.5, 12.5], "optB88-vdW": [7.0, 9.1, 10.6], "spread": [5.5, 4.4, 3.7]}}, "log10_share_of_sites_taken_if_it_did_not_react": {"r²SCAN+rVV10": [-0.5, -3.0, -4.7], "rev-vdW-DF2": [-5.8, -7.4, -8.5], "optB88-vdW": [-2.9, -5.0, -6.5], "spread": [5.3, 4.4, 3.8]}}, "reactions": [{"equation": "HfCl₄ → HfCl₃* + Cl*", "note": "By r²SCAN+rVV10 at 150 °C its product mostly falls back, so its rate rests on the assumed further step, and would be higher if that is quicker.", "vibrations": "from the clean face and estimated", "over_its_transition_state_from_the_bound_molecule": {"log10_prefactor_per_second_at_250_C": 13.1, "arrhenius_activation_energy_eV_at_250_C": {"r²SCAN+rVV10": 0.98, "rev-vdW-DF2": 0.86, "optB88-vdW": 0.85}, "log10_rate_constant_per_second": {"r²SCAN+rVV10": [1.5, 3.7, 5.2], "rev-vdW-DF2": [2.8, 4.8, 6.1], "optB88-vdW": [2.9, 4.9, 6.2], "spread": [1.4, 1.2, 1.0]}}, "log10_reverse_rate_constant_per_second": {"r²SCAN+rVV10": [3.6, 5.2, 6.3], "rev-vdW-DF2": [4.6, 6.0, 7.0], "optB88-vdW": [5.3, 6.6, 7.5], "spread": [1.7, 1.4, 1.2]}, "log10_rate_of_first_reaching_its_product_per_site_per_second": {"r²SCAN+rVV10": [1.0, 0.7, 0.5], "rev-vdW-DF2": [-3.0, -2.6, -2.3], "optB88-vdW": [0.1, -0.2, -0.3], "spread": [4.0, 3.3, 2.8]}, "log10_rate_per_site_per_second": {"r²SCAN+rVV10": [-2.6, -4.5, -5.9], "rev-vdW-DF2": [-7.6, -8.6, -9.3], "optB88-vdW": [-5.2, -6.7, -7.7], "spread": [5.0, 4.1, 3.4]}}]}}, "run_times": ["annealing of the layer with the learned potential PET-MAD and D3(BJ), 2 runs (230 to 240 atoms): 418 to 441 s each on 16 vCPUs (Intel Xeon).", "search for the precursor's poses on the layer with the learned potential PET-MAD and D3(BJ), 2 runs (235 to 245 atoms): 696 to 725 s each on 16 vCPUs (AMD EPYC).", "search for the precursor's reaction in the layer with the learned potential PET-MAD and D3(BJ), 4 runs (235 to 245 atoms): 2,474 to 4,083 s each on 16 vCPUs (AMD EPYC, Intel Xeon).", "r²SCAN+rVV10 relaxation of a molecule in the DFT code, with the learned potential PET-MAD choosing the steps (5 atoms): 25 s on 8 vCPUs (AMD EPYC).", "r²SCAN+rVV10 single point of a molecule in the DFT code, with a search for lower electronic states (5 atoms): 30 s on 8 vCPUs (AMD EPYC).", "r²SCAN+rVV10 relaxation, with the learned potential PET-MAD choosing the steps, 7 runs (235 to 245 atoms): 137 to 813 s each on 32 vCPUs (AMD EPYC, Intel Xeon).", "anneals by molecular dynamics, and relaxations with a learned potential, and not DFT, 6 runs (235 to 245 atoms): 78 to 223 s each on one shared H100.", "r²SCAN+rVV10 single point, with a search for lower electronic states, 8 runs (235 to 245 atoms): 692 to 1,976 s each on 32 vCPUs (AMD EPYC, Intel Xeon).", "r²SCAN+rVV10 relaxation, with the learned potential PET-MAD choosing the steps, 2 runs (230 to 240 atoms): 97 to 151 s each on 16 vCPUs (AMD EPYC).", "r²SCAN+rVV10 search for a saddle in the DFT code, with the learned potential PET-MAD choosing the steps, 2 runs (235 to 245 atoms): 514 to 2,789 s each on 32 vCPUs (Intel Xeon).", "r²SCAN+rVV10 held relaxation, with the learned potential PET-MAD choosing the steps (245 atoms): 256 s on 32 vCPUs (AMD EPYC).", "rev-vdW-DF2 single point, with a search for lower electronic states, 8 runs (235 to 245 atoms): 216 to 1,138 s each on 32 vCPUs (AMD EPYC, Intel Xeon).", "optB88-vdW single point, with a search for lower electronic states, 8 runs (235 to 245 atoms): 346 to 1,097 s each on 32 vCPUs (AMD EPYC, Intel Xeon).", "rev-vdW-DF2 single point of a molecule in the DFT code, with a search for lower electronic states (5 atoms): 24 s on 8 vCPUs (AMD EPYC).", "optB88-vdW single point of a molecule in the DFT code, with a search for lower electronic states (5 atoms): 24 s on 8 vCPUs (AMD EPYC).", "r²SCAN+rVV10 single point, with a search for lower electronic states (230 atoms): 1,586 s on 16 vCPUs (AMD EPYC).", "rev-vdW-DF2 single point, with a search for lower electronic states (230 atoms): 644 s on 16 vCPUs (AMD EPYC).", "optB88-vdW single point, with a search for lower electronic states (230 atoms): 407 s on 16 vCPUs (AMD EPYC)."]}